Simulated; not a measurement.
{"material": "amorphous SrTiO₃", "defect": "Ba in place of Sr", "method": "These results are calculated by density functional theory, in the hybrid HSE06 unless a key names another functional. The film is modelled by 6 periodic cells, with no surface, which were chosen from 8 for a low energy and a wide gap. First the learned potential PET-MAD-S 1.6 quenched them from the melt at about 60 K/ps, with springs to keep hot anions from pairing. r²SCAN then aged each by keeping whichever of over 100 local disturbances lowered it, and r²SCAN+rVV10 relaxed it to zero stress. Plain r²SCAN then relaxed its atoms once more. Each site is a random Sr atom of a cell. The film only relaxes about the defect, and isn't melted or annealed with it, so an impurity that was there during growth may be bonded otherwise. Our plane-wave PAW DFT code relaxed each charge at fixed volume and spin, first in r²SCAN (500 eV) from distorted starts and from the neighbouring charges' structures, and then in HSE06 (450 eV) from the best of those, at Γ. Spin–orbit coupling and zero-point motion are left out. Charged cells have Kumagai and Oba's correction, and vertical levels that of Gake et al., both in our own code, with the film's dielectric constants from perturbation theory in r²SCAN, at Γ in one to three of its cells.", "known_error": "In our tests, mostly on vacancies, H and main-group guests in oxides and nitrides, a site's thermodynamic level in HSE06 moved by 0.05 eV in VASP at the same structures (root mean square), by 0.2 in a cell four times as large, and by 0.2 with 60% more starts, which moved a mean of six sites by 0.1. Most hardly moved, and a few by 1 eV or more. Those starts moved HSE06's vertical levels by 0.4 eV, and formation energies in both HSE06 and r²SCAN by 0.2, apart from two sites in Si₃N₄. Where we compared them, HSE06's gaps of such cells lay from about 1.5 eV under measured ones (SiO₂ and AlN) to about 1 over (Nb₂O₅), so whether a level near an edge is in a real film's gap isn't settled.", "check_against_measurements": "In HSE06, eleven vertical levels in amorphous oxides were 0.9 eV from measured absorption, photoemission and detrapping energies (root mean square), which misses our bar of 0.6, though an absorption also has the attraction that these leave out. The error in a change was 1.2 eV, against 2.1 for predicting none. HSE06's thermodynamic levels in two silicate glasses failed against redox potentials in melts: under 80% of pairs were in order, and changes were worse than predicting none. A melt compensates each charge and these cells don't, and the errors follow the defect's charge, by about 1 eV for each unit.", "definitions": "A level is the Fermi level at which two relaxed charges are equal in energy, whatever barrier lies between them. A vertical level keeps the atoms of its first charge, and has no attraction between electron and hole. Each method's edges are its own highest filled and lowest empty levels of the same cell with nothing added. They can be tail states, and they and the film's own traps can lie on the miscoordinated atoms that a fast quench leaves. U is the level at which a charge gains an electron less that at which it loses one. It is given only at sites where every carrier is on or beside the defect, and the spin on the Ba changes in both steps with no bond between anions made or broken, so its mean needn't be the difference of the mean levels. A carrier counts as spread if under about half of it lies in a sphere of 15 atoms' volume. So small a cell can't hold a shallow, hydrogen-like state. A state with no unpaired electron is spin-restricted. Each method has its own state of each charge, which is the lowest that it found, except that one with a spread carrier has to be 0.7 eV lower to count, and one with a carrier trapped elsewhere 0.5 eV. Charges that weren't tried can be lower, as the film itself can trap further carriers. A bond is any contact within 0.45 Å of the covalent radii's sum that no third atom bridges at over 80°. Formation energies have the Fermi level at the method's own valence edge, and exchange atoms with bcc Ba and fcc Sr. They leave out what the glass itself gained, where undoing the defect shows a gain. If the Ba held all the change, its formal valence would be the charge plus 2. An atom's spin or share is that in its Voronoi cell.", "charges_tried": ["+1", "0", "−1"], "site": "1 of 6", "place_angstrom": [9.96, 6.74, 9.65], "bonds_of_the_Sr_that_was_there_in_r2scan": "O at 2.52, O at 2.56, O at 2.59, O at 2.59, O at 2.65, O at 2.72, O at 2.95 Å", "the_host_cells_atoms_by_number_of_bonds_in_r2scan": {"O": {"2": 1, "3": 10, "4": 48, "5": 4}, "Sr": {"5": 1, "6": 8, "7": 9, "8": 2, "9": 1}, "Ti": {"4": 3, "5": 17, "6": 1}}, "structure_before_relaxing_made_from_the_r2scan_host": {"lattice_angstrom": [[11.994, 0.197, -0.07], [0.201, 11.336, -0.005], [-0.07, -0.004, 11.372]], "positions_angstrom": {"O1": [6.09, 8.3, 1.31], "O2": [8.15, 10.13, 2.03], "O3": [11.66, 6.28, 7.57], "O4": [7.98, 3.08, 9.49], "O5": [3.28, 1.08, 1.84], "O6": [11.63, 4.36, 5.38], "O7": [2.01, 10.99, 9.02], "O8": [2.81, 3.85, 11.35], "O9": [4.29, 8.59, 3.77], "O10": [4.57, 6.21, 6.35], "O11": [7.09, 2.88, 3.78], "O12": [4.93, 10.62, 11.41], "O13": [2.31, 11.49, 6.18], "O14": [8.12, 6.04, 11.34], "O15": [1.12, 10.56, 0.79], "O16": [10.09, 4.33, 10.76], "O17": [11.24, 0.11, 7.97], "O18": [6.34, 3.1, 7.26], "O19": [0.9, 2.16, 8.48], "O20": [9.25, 8.57, 6.23], "O21": [9.56, 2.93, 4.23], "O22": [7.79, 4.93, 5.82], "O23": [4.37, 6.12, -0.12], "O24": [10.22, 0.07, 12.96], "O25": [8.97, 10.88, 7.54], "O26": [0.01, 1.77, 0.14], "O27": [7.5, 10.69, 4.61], "O28": [1.39, 10.62, 3.68], "O29": [10.06, -0.73, 5.0], "O30": [4.81, 1.34, 4.69], "O31": [5.45, 10.7, 2.8], "O32": [4.74, 3.23, 2.61], "O33": [8.25, 8.43, 8.92], "O34": [5.12, 7.76, 8.53], "O35": [9.58, 11.14, 10.25], "O36": [4.48, 2.45, 9.77], "O37": [12.39, 13.31, 2.86], "O38": [6.13, 3.93, 0.17], "O39": [0.68, 5.22, 2.01], "O40": [6.35, 1.45, 1.65], "O41": [8.4, 3.33, 1.28], "O42": [7.12, 8.16, 4.42], "O43": [5.22, 9.85, 6.03], "O44": [9.83, 8.31, 3.54], "O45": [2.27, 2.15, 4.55], "O46": [6.62, 10.97, 8.75], "O47": [-0.22, 1.33, 5.84], "O48": [4.57, 4.8, 8.81], "O49": [4.4, 1.14, 7.47], "O50": [8.0, 5.59, 8.46], "O51": [9.63, 3.23, 7.26], "O52": [2.21, 7.55, 1.83], "O53": [7.51, 9.99, 11.02], "O54": [2.61, 8.08, 7.53], "O55": [3.04, 5.38, 3.61], "O56": [10.24, 8.73, 0.45], "O57": [9.45, 5.47, 3.42], "O58": [0.33, 7.6, 9.86], "O59": [11.9, 8.99, 7.14], "O60": [0.78, 7.37, 4.32], "O61": [3.47, 3.27, 6.62], "O62": [6.75, 5.18, 2.92], "O63": [2.16, 5.92, 8.65], "Sr64": [6.41, 1.33, 10.59], "Sr65": [4.73, 6.64, 2.34], "Sr66": [5.03, 4.28, 4.93], "Sr67": [2.3, 3.32, 2.38], "Sr68": [2.48, 8.97, 5.35], "Sr69": [6.99, 7.32, 6.85], "Sr70": [1.75, 6.1, 11.19], "Sr71": [6.67, 0.59, 6.54], "Sr72": [11.78, 9.18, 2.56], "Sr73": [-0.04, 9.91, 10.06], "Sr74": [8.47, 0.95, 3.17], "Sr75": [4.3, 10.08, 8.4], "Sr76": [3.23, 9.9, 1.84], "Sr77": [10.38, 2.11, 9.43], "Sr78": [2.38, 1.46, 10.65], "Sr79": [1.27, 4.2, 7.23], "Sr80": [10.74, 3.95, 1.96], "Sr81": [6.41, 7.42, 10.43], "Sr82": [8.27, 7.2, 2.15], "Sr83": [10.73, 6.7, 5.3], "Ti84": [4.41, 4.39, 10.7], "Ti85": [0.86, 7.32, 8.16], "Ti86": [8.32, 4.26, 11.03], "Ti87": [5.77, 9.5, 4.38], "Ti88": [11.96, 0.8, 1.38], "Ti89": [1.63, 6.36, 3.08], "Ti90": [0.91, 0.54, 7.72], "Ti91": [4.81, 1.26, 2.72], "Ti92": [3.47, 1.47, 5.9], "Ti93": [6.34, 10.05, 1.13], "Ti94": [9.3, 10.22, 0.55], "Ti95": [7.97, 4.0, 7.76], "Ti96": [8.2, 10.2, 9.12], "Ti97": [0.95, 0.9, 4.45], "Ti98": [10.62, 2.98, 5.68], "Ti99": [3.86, 6.63, 7.9], "Ti100": [8.18, 4.41, 4.14], "Ti101": [8.75, 9.27, 4.61], "Ti102": [10.47, 10.13, 6.71], "Ti103": [6.5, 3.46, 2.02], "Ti104": [4.69, 3.03, 8.06], "Ba105": [9.96, 6.74, 9.65]}}, "gap_in_hse06_ev": 4.8, "gap_in_r2scan_ev": 3.48, "levels": [{"charges": "+1/0", "above_valence_edge_in_hse06_ev": 0.73, "below_conduction_edge_in_hse06_ev": 4.07, "above_valence_edge_in_r2scan_ev": 0.05, "notes_on_hse06": ["Here the spin changes on the atoms beside the Ba, and hardly on the Ba itself."]}, {"charges": "0/−1", "above_valence_edge_in_hse06_ev": 4.11, "below_conduction_edge_in_hse06_ev": 0.68, "above_valence_edge_in_r2scan_ev": 3.43, "notes_on_hse06": ["Here a carrier lies mainly on the film's atoms beyond the defect's first neighbours at charge −1, in a trap that the film has anyway or that the defect made."]}], "vertical_levels": [{"from_charge": "+1", "to_charge": "0", "above_valence_edge_in_hse06_ev": 2.46, "below_conduction_edge_in_hse06_ev": 2.34}], "states_in_hse06": [{"charge": "+1", "unpaired_electrons": 1, "carriers": "on or beside the defect", "lowest_of_the_charges_tried_at_fermi_levels": "below 0.73 eV", "formation_energy_in_r2scan_ev": -0.02, "correction_included_in_hse06_ev": 0.16, "bonds_of_the_added_Ba": "O at 2.68, O at 2.68, O at 2.72, O at 2.73, O at 2.73, O at 2.78, O at 2.93 Å", "atoms_with_most_spin": [{"atom": "O33", "spin": 0.8, "from_the_added_atom_angstrom": 2.7, "bonds": "Ti at 1.92, Sr at 2.72, Ba at 2.73, Sr at 2.83 Å"}, {"atom": "O53", "spin": 0.15, "from_the_added_atom_angstrom": 3.8, "bonds": "Ti at 1.99, Ti at 2.02, Ti at 2.15, Sr at 2.67 Å"}], "other_minima": [{"uncorrected_energy_over_this_in_hse06_ev": -0.24, "unpaired_electrons": 1, "carriers": "some trapped elsewhere in the film"}], "unpaired_electrons_tried_in_either_method": [1], "starts": {"HSE06": 4, "r²SCAN": 9}, "largest_force_ev_per_angstrom": 0.025, "relaxed_positions_of_atoms_that_moved_over_0.15_angstrom": {"O2": [8.08, 10.35, 1.76], "O12": [5.07, 10.58, 11.28], "O16": [10.12, 4.26, 10.92], "O33": [8.28, 8.51, 8.78], "O35": [9.37, 11.34, 10.27], "O43": [5.37, 9.87, 6.05], "O46": [6.66, 11.19, 8.81], "O53": [7.68, 9.49, 10.83], "O56": [10.42, 8.86, 0.34], "O58": [0.52, 7.68, 9.81], "Sr64": [6.42, 1.48, 10.65], "Sr81": [6.37, 7.2, 10.42], "Ti96": [8.18, 10.39, 9.09], "Ba105": [10.1, 6.71, 9.73]}}, {"charge": "0", "unpaired_electrons": 0, "lowest_of_the_charges_tried_at_fermi_levels": "above 0.73 eV and below 4.11 eV", "formation_energy_in_r2scan_ev": 0.03, "bonds_of_the_added_Ba": "O at 2.64, O at 2.69, O at 2.70, O at 2.71, O at 2.75, O at 2.79, O at 2.97 Å", "unpaired_electrons_tried_in_either_method": [0], "starts": {"HSE06": 1, "r²SCAN": 8}, "largest_force_ev_per_angstrom": 0.019, "relaxed_positions_of_atoms_that_moved_over_0.15_angstrom": {"O58": [0.48, 7.66, 9.85]}}, {"charge": "−1", "unpaired_electrons": 1, "carriers": "some trapped elsewhere in the film", "lowest_of_the_charges_tried_at_fermi_levels": "above 4.11 eV", "formation_energy_in_r2scan_ev": 3.47, "correction_included_in_hse06_ev": 0.05, "bonds_of_the_added_Ba": "O at 2.65, O at 2.67, O at 2.69, O at 2.70, O at 2.80, O at 2.82, O at 2.92 Å", "atoms_with_most_spin": [{"atom": "Ti97", "spin": 0.8, "from_the_added_atom_angstrom": 8.4, "bonds": "O at 1.84, O at 1.94, O at 1.98, O at 2.05, O at 2.18 Å"}], "unpaired_electrons_tried_in_either_method": [1], "starts": {"HSE06": 2, "r²SCAN": 12}, "largest_force_ev_per_angstrom": 0.025, "relaxed_positions_of_atoms_that_moved_over_0.15_angstrom": {"O1": [6.19, 8.25, 1.15], "O26": [-0.04, 1.66, -0.01], "O33": [8.06, 8.49, 9.03], "O35": [9.7, 11.0, 10.21], "O37": [12.46, 13.29, 2.7], "O45": [2.24, 2.34, 4.65], "O53": [7.53, 10.37, 11.07], "O58": [0.48, 7.6, 9.87], "O59": [11.8, 8.97, 7.32], "Sr81": [6.33, 7.12, 10.36]}}]}